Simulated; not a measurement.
{"formula": "CeCuGa3", "space_group": "I4mm", "property": "Bader charges", "method": {"name": "r²SCAN, with Bader's analysis of the density", "program": "our DFT code", "known_error": "In our tests on over 100 crystals, our DFT code's and VASP's mean charges of an element differed by 0.01 e in the median, and by about 0.3 e at most, in perchlorates, where our DFT code's match a calculation with all the electrons."}, "notes": ["Sites are numbered by element in the order of the structure's list, and are given only where an element's atoms differ by 0.05 e or more.", "A Bader charge is not an oxidation state: in a salt it's usually smaller, and in an alloy it also counts how the atoms share the space.", "Our own script averages the atoms' charges, and gives any maximum of the density on a bond between two like atoms of a non-metal or metalloid to those atoms.", "Electrons between the atoms, as in an electride, count as an atom's unless the density has a maximum there.", "The remaining notes are on the crystal's structure and ground state.", "r²SCAN leaves the 4f electron of trivalent Ce at the Fermi level, which can make an insulator a metal. A partly filled 4f shell has several states in r²SCAN, and a calculation can end in one that is up to 0.1 eV per atom above the lowest.", "r²SCAN can give a metal moments that are too large, or that the real one lacks, and can choose the wrong order."], "caution": "The crystal's structure or ground state is in some doubt; see the notes after the results.", "structure": {"cell": {"a": 4.245, "c": 10.329}, "sites": [["Ce", "2a", 0, 0, 0], ["Cu", "2a", 0, 0, 0.3621], ["Ga", "2a", 0, 0, 0.5922], ["Ga", "4b", 0, 0.5, 0.247]], "relaxed_in": "r²SCAN", "starting_structure": "a measured one from the Crystallography Open Database"}, "values": {"mean_charges_e": {"Ce": 1.45, "Cu": -0.59, "Ga": -0.29}, "charges_of_unlike_sites_e": {"Ga1": -0.46, "Ga2": -0.2}, "mean_basin_volumes_Å3": {"Ce": 21.5, "Cu": 16.4, "Ga": 18.4}}, "ground_state": {"method": "r²SCAN", "program": "our DFT code", "energy_above_hull_meV_per_atom": 0, "magnetic_order": "antiferromagnetic", "kind_of_order_is_decided_in_this_method": false}, "notes_on_the_results": {"notes": ["The remaining notes are on the crystal's structure and ground state.", "Learned potentials relaxed some other structures of this formula and put them higher, and DFT didn't calculate them, so one may still be lower.", "The magnetic order is undecided, since the lowest states are too close to rank with confidence.", "In its magnetic order, a distortion strains the crystal by up to 0.2% and shifts atoms by up to 0.01 Å, which is averaged out in the structure that is given."]}, "run_times": {"this_property": ["Our DFT code, r²SCAN single point with Bader charges (10 atoms, 576 k-points, spin-polarised): 13 min on 16 vCPUs (AMD EPYC)."]}}